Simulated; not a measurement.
{"formula": "SrPb2P2", "space_group": "R-3m", "property": "relaxed structure and formation energy", "method": {"name": "r²SCAN+rVV10", "program": "dft", "known_error": "On layered crystals in our tests, it missed measured formation enthalpies by 0.08 eV per atom and volumes by 1.9% on average. Its competing phases and elements may have used any of our builds. Put on one zero, their energies agreed within 0.13 meV per atom in nine of ten, but about one magnetic run in fifty ended in another state."}, "notes": ["A learned potential took the relaxation's first steps, and DFT finished it. No distortion of lower symmetry was looked for, except any that an order of spins or orbitals brings, so the crystal may be unstable against one.", "The values with spin–orbit coupling rest on a further run, with no atom moved. All the others leave it out. In our tests on four compounds of Pb, formation energies lay 0.12 eV per atom below measured enthalpies on average without the coupling, and 0.03 below with it.", "The hull is built from a list of measured and predicted phases of these elements, in the same method. Most of those were relaxed by a learned potential and then loosely by DFT, which in a few left the potential's cell as it was.", "Without spin–orbit coupling, which lowers free atoms of Tl, Pb, Bi and Po, the cohesive energy is too high.", "The formation energy is relative to fcc Sr (ferromagnetic in r²SCAN+rVV10, unlike the real metal; the moments lower that metal by about 8 meV per Sr atom), fcc Pb and black P (measured enthalpies usually start from red P or else from white P, which lies higher).", "Our list of phases has no other structure of this formula, so none was compared.", "Its two gaps alone don't show whether spin–orbit coupling has inverted the bands.", "Without spin–orbit coupling, the gap in r²SCAN+rVV10 of a compound of Pb, Bi or Po can be far wider than the real one, as it is in PbTe and Bi₂Te₃.", "With spin–orbit coupling a gap in r²SCAN+rVV10 is usually too narrow, unless the bands are inverted, so it needn't be nearer the real one than the gap without."], "caution": "Some of these results are doubtful; see the notes after them.", "values": {"formation_energy_eV_per_atom": -0.635, "energy_above_hull_meV_per_atom": 0, "cohesive_energy_eV_per_atom": 3.68, "band_gap_eV": 0.27, "gap_is_direct": true, "least_direct_gap_eV": 0.27, "density_g_per_cm3": 6.61, "volume_Å3_per_atom": 28.34, "magnetic_order": "none", "formation_energy_with_spin_orbit_eV_per_atom": -0.588, "band_gap_with_spin_orbit_eV": 0.06, "least_direct_gap_with_spin_orbit_eV": 0.06, "dimensions_of_bonding": 2, "is_polar": false, "nearest_neighbours_Å": {"Pb–P": 2.78, "Sr–P": 3.07}, "neighbours": {"Sr": "6 P at 3.07 Å [SrP₆ octahedron, angles 86 to 94°]", "Pb": "3 P at 2.78 Å [PbP₃ trigonal pyramid]", "P": "3 Pb at 2.78 Å and 3 Sr at 3.07 Å"}, "shortest_distances_of_other_pairs_Å": {"Pb–Pb": 3.71}, "lowest_mixture_of_other_formulas": [{"formula": "Pb", "share_of_atoms": 0.4}, {"formula": "SrP3", "space_group": "C2/m", "share_of_atoms": 0.32, "formation_energy_eV_per_atom": -0.798, "structure_is_from": "the Materials Project"}, {"formula": "Sr3P4", "space_group": "Fdd2", "share_of_atoms": 0.28, "formation_energy_eV_per_atom": -1.16, "structure_is_from": "the Materials Project"}], "energy_above_that_mixture_meV_per_atom": -55}, "structure": {"cell": {"a": 4.175, "c": 28.167}, "sites": [["Sr", "3a", 0, 0, 0], ["Pb", "6c", 0, 0, 0.2166], ["P", "6c", 0, 0, 0.4006]], "relaxed_in": "r²SCAN+rVV10", "before_relaxation": {"source": "a calculated one from the Alexandria database", "space_group": "R-3m", "cell": {"a": 4.209, "c": 28.786}, "sites": [["Sr", "3a", 0, 0, 0], ["Pb", "6c", 0, 0, 0.2186], ["P", "6c", 0, 0, 0.3992]]}}, "notes_on_the_results": {"notes": ["With a gap as narrow as this crystal's, r²SCAN+rVV10 can put the wrong valley lowest, as it does in Ge.", "Through its 6 P, Sr shares edges with 6 Sr and 6 Pb, and corners with 6 Pb. Through its 3 P, Pb shares edges with 3 Sr, and corners with 3 Sr and 6 Pb (Pb–P–Pb 97°).", "The strongest bonds, judged by their lengths, form layers, and the shortest contact between those is Pb–Pb at 3.71 Å.", "The relaxed crystal is itself among the listed phases, one from Alexandria.", "No moments survive from a start with parallel spins.", "The band gap is direct, at Γ."]}, "run_times": {"relaxation_and_ground_state": ["The learned potential PET-MAD, first guess at the structure, which DFT may not use (5 atoms): 12 s on 4 vCPUs (AMD EPYC).", "r²SCAN+rVV10 single point, 4 runs (5 atoms, 100 k-points): from 4 s (light settings) to 7 s (spin-polarised, light settings) on 4 vCPUs (AMD EPYC), summing to 21 s.", "r²SCAN+rVV10 relaxation (5 atoms, 121 k-points, 6 steps): 7 s on 4 vCPUs (AMD EPYC).", "r²SCAN+rVV10 relaxation (5 atoms, 338 k-points, 5 steps): 8 s on 16 vCPUs (AMD EPYC).", "r²SCAN+rVV10 single point with band energies, 3 runs (5 atoms, 200 k-points): from 5 s (bands at 22 k-points) to 8 s (bands at 104 k-points) on 4 vCPUs (AMD EPYC), summing to 18 s.", "r²SCAN+rVV10+SOC single point with band energies (5 atoms, 100 k-points, bands at 9 k-points): 7 s on 4 vCPUs (AMD EPYC).", "r²SCAN+rVV10+SOC single point with band energies (5 atoms, 100 k-points, with a search for the band edges over many further k-points): 7 s on 16 vCPUs (AMD EPYC).", "Together these used 8.3 vCPU-minutes."]}}